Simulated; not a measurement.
{"formula": "Ag2HgGeSe2S2", "space_group": "Fmm2", "property": "surface energy and band edges", "of": {"face": "(0 0 1)", "terminations": ["half a plane of Ag, with 2 S at 1.39 Å beneath it as cut", "half a plane of Ag, with 2 Se at 1.71 Å beneath it as cut"]}, "method": {"name": "r²SCAN+rVV10 on a slab", "program": "dft"}, "notes": ["The cut leaves half of one plane on each side, and a face that ends in a whole plane can have very different values.", "The cut breaks 6.1 Ag–S (2.50 Å) and 6.1 Ag–Se (2.64 Å) bonds per nm², for the two new faces together.", "The slab's two sides differ, so its energy and stress are their means, and any pair of numbers is in the order of the terminations.", "The slab is bare and stoichiometric. A learned potential (PET-OMat) chose its cut.", "The values leave out spin–orbit coupling.", "The remaining notes are on the crystal's structure and ground state.", "r²SCAN+rVV10 puts Cu's and Ag's filled d levels too high, so such a compound's gap is typically 0.6 to 1.1 eV too narrow, and can close."], "caution": "Some of these results are doubtful; see the notes after them.", "structure": {"cell": {"a": 8.003, "b": 8.258, "c": 11.81}, "sites": [["Ag", "8b", 0.25, 0.25, 0], ["Hg", "4a", 0, 0, 0.2383], ["Ge", "4a", 0, 0, 0.7311], ["Se", "8c", 0, 0.2259, 0.855], ["S", "8d", 0.2241, 0, 0.6176]], "relaxed_in": "r²SCAN+rVV10", "starting_structure": "a calculated one from the Open Quantum Materials Database", "slab": {"atoms": 32, "thickness_A": 23.6, "surface_cell": {"a": 5.75, "b": 5.75, "gamma": 91.8}}}, "values": {"mean_surface_energy_J_per_m2": null, "ionisation_energy_eV": null, "electron_affinity_eV": null}, "ground_state": {"method": "r²SCAN+rVV10", "program": "dft", "energy_above_hull_meV_per_atom": 28, "magnetic_order": "none"}, "notes_on_the_results": {"notes": ["As cut, the slab seems to have an electric field inside, from a polar cut or from charge that passes between its sides, and it wasn't relaxed. Another termination of this face needn't have one. Such a field tilts a slab's levels, and makes its energy depend on its thickness. So its figures are unreliable, and none is given as a value."], "on_the_method": {"known_error": "None applies, since it gives no value."}}, "run_times": {"this_property": ["The learned potential PET-OMat, first guess at the structure, which DFT may not use (8 atoms): 9 s on 4 vCPUs (AMD EPYC).", "The learned potential PET-OMat, screening and relaxations of candidate slabs, 4 runs (at most 128 atoms): from 59 s (1 face) to 5.9 min (13 faces) on 16 vCPUs (AMD EPYC), summing to 10 min.", "r²SCAN+rVV10 single point, 24 runs: from 16 s (48 atoms, 4 k-points, cell with vacuum) to 6.8 min (96 atoms, 28 k-points, cell with vacuum) on 16 vCPUs, summing to 42 min.", "r²SCAN+rVV10 single point, 3 runs: from 16 s (8 atoms, 150 k-points) to 51 s (16 atoms, 88 k-points) on 4 vCPUs (AMD EPYC), summing to 1.7 min.", "r²SCAN+rVV10 relaxation in a fixed cell, 5 runs (cell with vacuum): from 56 s (32 atoms, 12 k-points, 7 steps) to 3.2 min (80 atoms, 6 k-points, 7 steps) on 16 vCPUs (AMD EPYC), summing to 10 min.", "r²SCAN+rVV10 single point with band energies, 2 runs (cell with vacuum): 2.0 min (48 atoms, 16 k-points, bands at 16 k-points) and 4.0 min (80 atoms, 12 k-points, bands at 14 k-points) on 16 vCPUs (AMD EPYC).", "r²SCAN+rVV10 single point with band energies, 2 runs (8 atoms, bands at 1 k-point): 12 s (5×5×5 k-mesh) and 14 s (75 k-points) on 4 vCPUs (AMD EPYC).", "HSE06 single point with band energies, 2 runs (8 atoms, 75 k-points): 28 s (bands at 1 k-point) and 46 s (bands at 4 k-points) on 16 vCPUs (AMD EPYC).", "HSE06 single point (8 atoms, 75 k-points): 56 s on 16 vCPUs (Intel Xeon).", "HSE06 single point (48 atoms, 4 k-points, cell with vacuum): 23 min on 32 vCPUs (AMD EPYC).", "Together these used 31 vCPU-hours.", "These runs were for 6 cuts of its faces together."]}}